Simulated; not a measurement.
{"formula": "ZrV2O6", "space_group": "Cm", "property": "refractive index and optical absorption", "method": {"name": "r²SCAN+U by independent particles, moved to HSE06's gap, without excitons, local fields, phonons or spin–orbit coupling", "program": "dft", "known_error": "We have no test on magnets, and in our tests on 54 other crystals with direct gaps over 1.2 eV, it missed the refractive index measured below the gap by 3% on average."}, "notes": ["The onsets share the error of HSE06's gap. In our tests on seven magnetic oxides of Ti or V, HSE06's gap was 0.9 to 2.2 eV wider than the measured one.", "The remaining notes are on the crystal's structure and ground state.", "r²SCAN+U can choose the wrong magnetic order, or give one to a crystal that really has none.", "A U can give moments to a compound with one d electron that really has none, as it does the metal SrVO₃, and VO₂, whose ions really pair."], "caution": "Some of these results are doubtful; see the notes after them.", "values": {"refractive_index_at_long_wavelengths": 2.25, "electronic_permittivity": 5.06, "refractive_index_at_589_nm": 2.34, "refractive_index_at_589_nm_by_polarisation": {"at 18° from b": 2.27, "at 34° from c": 2.28, "along a": 2.45}, "birefringence_at_long_wavelengths": 0.143, "birefringence_at_589_nm": 0.173, "abbe_number": 17, "onset_of_direct_absorption_at_1_per_μm_eV": 2.81, "onset_above_band_gap_eV": 0.07, "onset_of_direct_absorption_at_10_per_μm_eV": 4.81, "direct_absorption_at_589_nm_per_μm": 0, "efficiency_of_an_ideal_solar_cell_0.5_μm_thick_by_direct_absorption_percent": 6.3}, "structure": {"cell": {"a": 9.677, "b": 3.642, "c": 6.553, "beta": 118.35}, "sites": [["Zr", "2a", 0, 0, 0], ["V", "2a", 0.165, 0, 0.6087], ["V", "2a", 0.8012, 0, 0.3581], ["O", "2a", 0.0132, 0, 0.6849], ["O", "2a", 0.2367, 0, 0.3525], ["O", "2a", 0.3469, 0, 0.8836], ["O", "2a", 0.6303, 0, 0.0659], ["O", "2a", 0.7109, 0, 0.5765], ["O", "2a", 0.9512, 0, 0.278]], "relaxed_in": "r²SCAN+U (U = 1 eV on V)", "starting_structure": "a calculated one from the Alexandria database"}, "ground_state": {"method": "r²SCAN+U", "program": "dft", "energy_above_hull_meV_per_atom": 63, "magnetic_order": "antiferromagnetic"}, "notes_on_the_results": {"notes": ["Every transition is moved up by 1.53 eV, which makes the least direct gap 2.78 eV, as in HSE06. The band gap in HSE06 is 2.74 eV, and without phonons nothing is absorbed between the two.", "The transition across r²SCAN+U's least direct gap is forbidden or nearly so: its Kane energy 2|p|²/m is under 0.01 eV. No transition at that point up to 3.0 eV higher has a mean Kane energy of 1 eV.", "Some polarisation reaches 1 per μm at 2.78 eV, and at 3.08 eV all of them do, a spread of 0.30 eV. The first polarisation lies at 14° from a and the last at 52° from b, 66° apart.", "Up to 10 eV, the mean ε₂, smoothed, has peaks of 0.63 at 3.3 eV, 0.65 at 3.8 eV, 6.6 at 7.4 eV and 6.8 at 8.6 eV.", "Sunlight (AM1.5G) offers 3.6 mA/cm² above the band gap of 2.74 eV, of which a film 500 nm thick on a mirror, with no reflection at its front, absorbs 2.8. With only the radiative loss of a perfect absorber with that gap, a film's efficiency would be 6.3%. That is as uncertain as the absorption near the edge.", "The shift exceeds the gap that it corrects, so the strength of the absorption near the edge is uncertain. Where that absorption is strong, the index is uncertain too, even at long wavelengths. In a magnet one shift for all transitions is crude, and those within an ion's own shell, which colour many such crystals, are missing. Its magnetic order, with its orbitals, has less symmetry than the given structure, and so adds to any difference between polarisations. Domains, or warmth, would average that part out."]}, "run_times": {"this_property": ["HSE06 single point with band energies (18 atoms, 36 k-points, bands at 8 k-points, spin-polarised): 3.2 min on 16 vCPUs (AMD EPYC).", "r²SCAN+U single point with independent-particle optics, 2 runs (18 atoms, 200 k-points, spin-polarised): 68 s (1 k-point for the optics, 53 empty bands) and 22 min (78 empty bands) on 16 vCPUs (AMD EPYC).", "Together these used 7.2 vCPU-hours."]}}